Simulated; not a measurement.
{"formula": "SrIrZn2", "space_group": "R3m", "property": "plasma frequency and Fermi velocity", "method": {"name": "r²SCAN", "program": "The DFT code and BoltzTraP2 26.3.1", "known_error": "In our tests on 28 metals, its plasma frequencies missed the measured ones by 13% in the median and were mostly too high, most of all in the magnets Fe and FeSn, at 1.7 and 2.6 times the measured."}, "notes": ["BoltzTraP2 interpolated the bands from 638 irreducible k-points. The sums over the Fermi surface are at 300 K, without spin–orbit coupling. The plasma frequency is Drude's, unscreened. All electrons are taken to have one mean free path λ, which isn't calculated. Correlations that make electrons heavier are left out."], "values": {"plasma_frequency_eV": 4.11, "rms_fermi_velocity_1e5_m_per_s": 5.44, "resistivity_times_mean_free_path_1e-16_ohm_m2": 18.3, "lowest_plasma_frequency_eV": 2.64, "highest_plasma_frequency_eV": 4.67, "resistivity_times_mean_free_path_along_best_axis_1e-16_ohm_m2": 15.0, "resistivity_times_mean_free_path_along_worst_axis_1e-16_ohm_m2": 32.3}, "structure": {"cell": {"a": 4.355, "c": 16.134}, "sites": [["Sr", "3a", 0, 0, 0], ["Ir", "3a", 0, 0, 0.1901], ["Zn", "3a", 0, 0, 0.5215], ["Zn", "3a", 0, 0, 0.8128]], "relaxed_in": "r²SCAN", "starting_structure": "a calculated one from the Alexandria database"}, "ground_state": {"method": "r²SCAN", "program": "dft", "energy_above_hull_meV_per_atom": 30, "magnetic_order": "none"}, "notes_on_the_results": {"notes": ["The plasma frequency is 4.67 eV in the ab plane and 2.64 along c, with a root mean square of 4.11. On their own k-mesh, these sums have 0.48 states per eV and atom at the Fermi level.", "The resistivity times λ is 15.0 × 10⁻¹⁶ Ω m² in the ab plane and 32.3 along c, with a harmonic mean of 18.3."]}, "run_times": {"this_property": ["r²SCAN single point with band energies, 4 runs (4 atoms, 675 k-points): from 11 s (bands at 101 k-points) to 18 s (bands at 320 k-points) on 4 vCPUs, summing to 55 s.", "r²SCAN single point with band energies (4 atoms, 675 k-points, bands at 638 k-points): 8 s on 16 vCPUs (AMD EPYC).", "BoltzTraP2, band interpolation and Boltzmann transport, 3 runs (4 atoms, 3 bands): from 7 s (101 irreducible k-points) to 9 s (638 irreducible k-points) on 4 vCPUs (Intel Xeon), summing to 24 s.", "Together these used 7.4 vCPU-minutes."]}}